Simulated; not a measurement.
{"formula": "RhPt4Cu5", "space_group": "P-1", "property": "plasma frequency and Fermi velocity", "method": {"name": "r²SCAN", "program": "The DFT code and BoltzTraP2 26.3.1", "known_error": "In our tests on 28 metals, its plasma frequencies missed the measured ones by 13% in the median and were mostly too high, most of all in the magnets Fe and FeSn, at 1.7 and 2.6 times the measured."}, "notes": ["BoltzTraP2 interpolated the bands from 12772 irreducible k-points. The sums over the Fermi surface are at 300 K, without spin–orbit coupling. The plasma frequency is Drude's, unscreened. All electrons are taken to have one mean free path λ, which isn't calculated. Correlations that make electrons heavier are left out."], "values": {"plasma_frequency_eV": 3.33, "rms_fermi_velocity_1e5_m_per_s": 3.12, "resistivity_times_mean_free_path_1e-16_ohm_m2": 16.0, "lowest_plasma_frequency_eV": 2.56, "highest_plasma_frequency_eV": 3.91, "resistivity_times_mean_free_path_along_best_axis_1e-16_ohm_m2": 12.4, "resistivity_times_mean_free_path_along_worst_axis_1e-16_ohm_m2": 24.2}, "structure": {"cell": {"a": 4.619, "b": 5.297, "c": 5.995, "alpha": 77.24, "beta": 74.68, "gamma": 73.53}, "sites": [["Rh", "1a", 0, 0, 0], ["Pt", "2i", 0.1971, 0.3045, 0.6029], ["Pt", "2i", 0.3971, 0.1075, 0.1969], ["Cu", "1c", 0, 0.5, 0], ["Cu", "2i", 0.2005, 0.7977, 0.6024], ["Cu", "2i", 0.4016, 0.5983, 0.1994]], "relaxed_in": "r²SCAN", "starting_structure": "a calculated one from the Alexandria database"}, "ground_state": {"method": "r²SCAN", "program": "dft", "energy_above_hull_meV_per_atom": 42, "magnetic_order": "none"}, "notes_on_the_results": {"notes": ["The plasma frequency is 3.91 eV at 13° from [011], 3.38 at 9° from [01−1] and 2.56 at 9° from a, with a root mean square of 3.33. On their own k-mesh, these sums have 0.59 states per eV and atom at the Fermi level.", "The resistivity times λ is 12.4 × 10⁻¹⁶ Ω m² at 15° from [1−1−1], 15.3 at 9° from [01−1] and 24.2 at 9° from a, with a harmonic mean of 16.0."]}, "run_times": {"this_property": ["r²SCAN single point with band energies, 31 runs (10 atoms, 336 k-points): from 14 s (bands at 282 k-points) to 82 s (bands at 320 k-points) on 16 vCPUs, summing to 14 min.", "BoltzTraP2, band interpolation and Boltzmann transport, 3 runs (10 atoms, 8 bands): from 7 s (282 irreducible k-points) to 29 s (2,082 irreducible k-points) on 4 vCPUs (AMD EPYC), summing to 46 s.", "BoltzTraP2, band interpolation and Boltzmann transport, 2 runs (10 atoms, 8 bands): 70 s (6,062 irreducible k-points) and 9.3 min (12,772 irreducible k-points) on 32 vCPUs.", "Together these used 9.4 vCPU-hours."]}}